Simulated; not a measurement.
{"formula": "Sr2(VO)3(SeO3)5", "space_group": "Pnma", "property": "relaxed structure and ground state", "method": {"name": "r²SCAN+D3", "program": "dft", "in_general": "The crystal is relaxed with density functional theory in a plane-wave PAW code, using r²SCAN+D3, with spin. That is r²SCAN, a meta-GGA functional, with the D3(BJ) correction for dispersion forces. DFT starts from a learned potential's guess (PET-MAD or PET-OMat) where that lies near the starting structure, and from the starting structure too where the guess goes far. A few collinear magnetic orders are tried wherever a moment survives, and the relaxation keeps the starting symmetry unless such an order lowers it. All this is at 0 K, for perfectly ordered crystals, without zero-point energy, spin–orbit coupling or a Hubbard U. D3 adds an attraction between pairs of atoms, whose strength goes by their elements and their numbers of neighbours. It is used with Becke–Johnson damping and without its three-body term. D4 has one, but its pair terms differ too, since they depend on charges and have other fitted numbers. In the binding between layers, chains or molecules, that difference outweighed the triples in about half of 38 crystals that we compared. For some elements the pairs' strength can change abruptly with the number of neighbours, which put steps of up to 75 meV per atom in the energies of their measured crystals as we scaled the cells. Such steps turned up with Cr, Mn, Fe, Co, Ni, Ge, Mo, Tc, Ru, Pd, In, Sn, W, Re, Tl and Pb, though seldom with some of them."}, "values": {"volume_Å3_per_atom": 14.22, "density_g_per_cm3": 4.22, "formation_energy_eV_per_atom": -1.855, "band_gap_eV": 1.85, "least_direct_gap_eV": 1.85, "magnetic_order": "antiferromagnetic", "net_spin_moment_μB_per_formula_unit": 0.0, "largest_atomic_spin_moment_μB": 0.7}, "structure": {"cell": {"a": 16.612, "b": 10.626, "c": 9.021}, "sites": [["Sr", "4c", 0.1907, 0.25, 0.1061], ["Sr", "4c", 0.2793, 0.25, 0.6454], ["V", "4c", 0.4763, 0.25, 0.5199], ["V", "8d", 0.1585, 0.5075, 0.468], ["Se", "4c", 0.0592, 0.25, 0.598], ["Se", "8d", 0.0466, 0.0185, 0.1821], ["Se", "8d", 0.1829, 0.5215, 0.8218], ["O", "4c", 0.0389, 0.25, 0.778], ["O", "4c", 0.43, 0.25, 0.363], ["O", "8d", 0.0587, 0.1152, 0.0294], ["O", "8d", 0.0846, 0.6037, 0.4547], ["O", "8d", 0.093, 0.6145, 0.1166], ["O", "8d", 0.1221, 0.0866, 0.2815], ["O", "8d", 0.1296, 0.1292, 0.6011], ["O", "8d", 0.2157, 0.567, 0.6478], ["O", "8d", 0.2399, 0.6208, 0.9209], ["O", "8d", 0.2467, 0.1055, 0.8615]], "relaxed_in": "r²SCAN+D3", "starting_structure": "a measured one from the Crystallography Open Database", "before_relaxation": {"space_group": "Pnma", "cell": {"a": 16.921, "b": 10.644, "c": 9.059}, "sites": [["Sr", "4c", 0.191, 0.25, 0.1143], ["Sr", "4c", 0.2824, 0.25, 0.6449], ["V", "4c", 0.4794, 0.25, 0.5207], ["V", "8d", 0.1593, 0.5076, 0.4694], ["Se", "4c", 0.0628, 0.25, 0.6036], ["Se", "8d", 0.0471, 0.0187, 0.1825], ["Se", "8d", 0.1854, 0.5195, 0.8214], ["O", "4c", 0.044, 0.25, 0.7813], ["O", "4c", 0.4323, 0.25, 0.368], ["O", "8d", 0.0604, 0.1154, 0.0331], ["O", "8d", 0.0889, 0.6065, 0.4646], ["O", "8d", 0.0898, 0.6157, 0.1191], ["O", "8d", 0.1215, 0.0827, 0.2831], ["O", "8d", 0.1302, 0.1305, 0.6005], ["O", "8d", 0.2172, 0.5653, 0.6505], ["O", "8d", 0.2394, 0.6199, 0.9219], ["O", "8d", 0.2482, 0.1059, 0.8604]]}}, "measured": ["The calculation began from the structure of COD 4317369 (Zhang et al., Inorganic Chemistry, 2010, doi:10.1021/ic1020737)."], "notes_on_the_results": {"notes": ["Relaxed Sr₂(VO)₃(SeO₃)₅: space group Pnma, 112 atoms in the primitive cell, 14.22 Å³ per atom, 4.22 g/cm³", "Neighbours: Sr1 has 8 O at 2.52 to 2.85 Å [distorted SrO₈ cube; 2 more O at 3.36 Å]. Sr2 has 8 O at 2.47 to 2.83 Å [distorted SrO₈ cube]. V1 and V2 have 6 O (1 at 1.60 to 1.61 and 5 at 1.94 to 2.21 Å) [VO₆ octahedron, uneven bonds, angles 69 to 110°]. Se1, Se2 and Se3 have 3 O at 1.66 to 1.75 Å [SeO₃ trigonal pyramid]. O1 has 1 Se at 1.66 Å and 1 V at 2.10 Å (Se–O–V 162°). O2 and O4 have 1 V at 1.60 to 1.61 Å. O3, O5, O6 and O7 have 1 Se at 1.70 to 1.74 Å, 1 V at 1.94 to 2.05 Å (Se–O–V 116 to 135°) and 1 Sr at 2.58 to 2.83 Å. O8 and O9 have 1 Se at 1.68 to 1.73 Å, 1 V at 1.98 to 2.21 Å and 1 Sr at 2.47 to 2.52 Å. O10 has 1 Se at 1.75 Å, 1 V at 2.12 Å (Se–O–V 99°) and 2 Sr at 2.54 and 2.85 Å. The shortest Sr–V distance is 3.46 Å.", "Formation energy: −1.855 eV per atom, from fcc Sr (space group Fm-3m, ferromagnetic in r²SCAN+D3, unlike the real metal; the moments lower it by about 8 meV per atom), bcc V (space group Im-3m), trigonal Se (space group P3_121) and O₂ molecules.", "Magnetism: antiferromagnetic, with no net moment. Spins are opposed in all of the V2–V2 pairs at 5.15 Å and in half of the V1–V2 pairs at 5.29 Å. The moments within atomic spheres, whose radii are about 0.4 of each atom's shortest bond and so grow with it, are V1 ±0.70, V2 ±0.69, O2 ±0.11, O4 ±0.11 μB. A doubled cell would be over our limit of 160 atoms, so spins that are one cell apart were parallel in every start.", "This is the lowest state found from 44 collinear starts. On the structure relaxed from parallel spins, rougher runs with fewer k-points give the states these energies in meV per V, by the share of pairs that are opposed: this order (all of V2–V2 at 5.15 Å, half of V1–V2 at 5.29 Å, all of V2–V2 at 5.30 Å and all at 5.44 Å), −1.8; all of V2–V2 at 5.15 Å, half of V1–V2 at 5.29 Å, none of V2–V2 at 5.30 Å and all at 5.44 Å, −1.7; half of V2–V2 at 5.15 Å, 3/4 of V1–V2 at 5.29 Å, half of V2–V2 at 5.30 Å and all at 5.44 Å, −1.7; parallel, 0. With the full k-points, and relaxed only where that promised a gain, this state lies 1.8 meV per V below parallel spins. Relaxing this order promised next to no gain, so its structure is the one to which the parallel start relaxed. The list leaves out further states, from −1.6 up.", "Band gap (r²SCAN+D3): 1.85 eV, direct, at the zone-boundary point k = (0, 0.5, 0). The valence bands are as high at the zone-boundary point k = (0, 0.5, 0.5), to within 0.01 eV. Here k is in the reciprocal axes of the conventional cell."]}, "run_times": {"this_calculation": ["The learned potential PET-OMat, first guess at the structure, which DFT may not use (112 atoms): 34 s on 4 vCPUs (AMD EPYC).", "r²SCAN+D3 single point, 49 runs (112 atoms): from 14 s (4 k-points, light settings) to 5.1 min (24 k-points, spin-polarised) on 16 vCPUs, summing to 52 min.", "r²SCAN+D3 relaxation (112 atoms, 8 k-points, spin-polarised, 8 steps): 3.2 min on 16 vCPUs (Intel Xeon).", "r²SCAN+D3 single point with band energies, 2 runs (112 atoms, 24 k-points, spin-polarised): 13 min (bands at 40 k-points) and 18 min (bands at 31 k-points) on 16 vCPUs (Intel Xeon).", "s-dftd3, D3 dispersion energies at several volumes (112 atoms): 2 s on 4 vCPUs (AMD EPYC).", "Together these used 23 vCPU-hours."]}}